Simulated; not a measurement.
{"film": "amorphous In–Ga–Zn oxide (In:Ga:Zn = 1:1:2)", "defect": "an oxygen vacancy", "method": "Plane-wave PAW DFT in VASP 6.6.1, with the potentials In_d, Ga_d_GW, Zn, O and H, at 450 eV, in a periodic amorphous cell of about 72 metal atoms, made self-consistent at the one k-point (¼, ¼, ¼). Each run begins with a rough one in PBEsol, which in a charged cell gives a BRMIX warning, as it starts from neutral atoms. Every run is a single point at a structure that r²SCAN relaxed in our DFT code, in a cell that a learned potential had quenched. A defect's structure is a minimum from a search about one site. It needn't be the lowest there, nor its charge the stable one. The cell has one defect for about 100 O, and a uniform background cancels any charge. Its O are matched to the perfect film's by the least movement, which also names any vacant site, and a distance from the defect is from the nearest of that site and its H. r²SCAN and LAK are meta-GGAs, and HSE06 is a screened hybrid. A shift is a core electron's binding energy, as XPS sees it, less its element's mean in the perfect cell. An initial-state shift has no hole, and is that of the depth of r²SCAN's 1s level, for the metals too. A shift with the hole comes from the cost in total energy of taking an electron from one atom's O 1s, In 3d, Ga 2p or Zn 2p shell and out of the cell, while the valence electrons relax, without spin, and the atoms and the other core electrons are held. That cost less the 1s level's depth is set against its mean over eight O, or two atoms of that metal, drawn at random from the perfect cell, and the difference is added to the initial-state shift. A defect's cell is aligned with the perfect one on the levels of the half of the atoms that lie furthest from the defect. The atoms described are any hydroxyl's O, the nearest metal to any H on metal and, where electrons are trapped, the nearby metal or pair of metals whose spheres gain most s electrons in r²SCAN. Beside an H, those must also match the metals that hold the electrons in our DFT code. If that leaves no O or no metal, the most changed one is added, which is that within 4 Å whose 1s level the defect moves most, up or down. In, Ga and Zn count as bonded to O within 2.65, 2.35 and 2.5 Å, and to H within 2.45, 2.2 and 2.25, and H to O within 1.3.", "film's_making": "The film is modelled by 8 cubic, periodic and stoichiometric cells of 162 atoms, with no surface and no hydrogen of their own. A learned potential cooled each from a melt, at 30 K/ps from 1,900 to 700 K, at no pressure. Most compositions were cooled more slowly, but those like this one then tend to crystallise. r²SCAN relaxed the cells to zero pressure, though a cube keeps a shear stress of about 1 GPa, and aged them: it put a vacancy (neutral, and +2) or a proton at each O, or a hydride beside each metal atom, relaxed, undid that and relaxed again, and kept any form that was over 0.04 eV lower with no O–O or metal–metal bond. A wider search can still find lower ones. A sputtered or ALD film isn't made so, and its structure may differ.", "known_errors": "An initial-state shift can have the wrong sign beside a defect: in our first 450 or so defects, r²SCAN's hole added 0.4 to 1.0 eV at a hydroxyl, and took 0.3 to 1.0 eV from a metal with trapped electrons, 0.2 ± 0.1 from a hydride's metal and 0.1 ± 0.2 from an O beside a vacancy. Beside a charged defect that was alone, with no free carriers, the shifts would be roughly 0.2 eV higher for each positive charge and lower for each negative one, which can be 100% of them, and that isn't added. The few drawn atoms leave the zero of the shifts with a hole unsure by about 0.04 eV, or 8% of a shift of 0.5 eV. In five defects' cells, a cutoff of 600 eV or four k-points moved r²SCAN's shifts by at most 0.01 eV, or 2% of their mean size. Between gases, such shifts were within about 5% of those of PySCF with all electrons, though each metal had only two or three gases. No larger cell was tried, and no second code has repeated a film.", "lab_check": "Against hydroxyls' measured O 1s shifts in eight crystalline hydroxides and oxyhydroxides, r²SCAN's were 14% (0.16 eV) off on average, mostly too small, which passes our bar of 25%. LAK's and HSE06's were 12% off. In amorphous InGaZnO₄, ZnGa₂O₄ and ZnAl₂O₄, seven separations of O 1s from a metal's line, less the same in that metal's own oxide, were 92% (0.23 eV) off in r²SCAN, which misses that bar, though the sources themselves scatter by 0.1 to 0.3 eV. The shifts of metal–metal bonds in GaSe and InSe had the right sign and were 33% too small, but are too few for a test. No shift at a vacancy or a hydride was checked.", "series": "XPS shifts: oxygen vacancies in amorphous In–Ga–Zn oxide (In:Ga:Zn = 1:1:2)", "cell": {"name": "cell 3, site 87", "atoms_with_no_defect": "In18 Ga18 Zn36 O90", "side_Å": 12.61, "film's_density_g/cm³": 5.67}, "charge": "0", "metals_about_the_vacant_site_in_the_perfect_film": "Ga2Zn", "atoms_within_4_Å_of_the_defect_or_described_below,_by_their_numbers_in_this_cell,_xyz_in_Å": "the vacant site: 0.00 0.00 0.00; Ga 32: 0.82 1.11 -0.76; Ga 34: -0.22 -1.36 -0.79; Zn 47: -1.66 0.08 1.75; O 86: -1.86 -1.47 0.62; O 129: 0.51 2.82 -0.06; O 109: 2.63 1.28 -0.13; O 94: 0.44 -3.01 -0.23; O 82: -1.57 -1.79 -2.02; O 151: 0.94 1.48 -2.60; Zn 49: -0.56 2.67 1.58; O 156: -2.34 1.83 1.16; O 112: 1.44 -1.61 -2.41; O 101: -0.22 1.34 3.01; Zn 64: 3.24 0.23 1.44; O 139: 3.15 -1.59 0.63; Zn 36: 3.02 -1.71 -1.25; Ga 28: 1.30 -0.10 -3.46; Zn 67: -3.13 2.05 -0.64; In 3: 1.86 -3.06 1.31; In 12: -3.39 -1.57 -0.96; O 141: -1.87 2.88 -1.79", "atoms": [{"line": "O 1s of atom 86", "is": "the most changed O within 4 Å", "neighbours_(and_how_many_O_each_metal_has)": "Zn at 1.92 Å (4 O), In at 2.13 Å (5 O), Ga at 2.16 Å (4 O), In at 2.21 Å (6 O)", "from_the_defect_Å": 2.45, "in_the_perfect_film": "Zn at 1.99 Å (4 O), In at 2.07 Å (5 O), In at 2.13 Å (6 O), Ga at 2.25 Å (5 O)", "moved_from_there_Å": 0.22, "initial-state_shift_in_r²SCAN_eV": 0.49, "of_which_the_change_from_the_perfect_film_eV": 0.52, "shift_with_the_hole_eV": {"r²SCAN": 0.25, "LAK": 0.25, "HSE06": 0.29}}, {"line": "Ga 2p of atom 34", "is": "a metal with a share of the trapped electrons", "neighbours": "O at 1.87, 1.87, 2.16 and 2.34 Å; nearest metal Ga at 2.68 Å", "from_the_defect_Å": 1.59, "in_the_perfect_film": "O at 1.83, 1.84, 1.86, 2.06 and 2.25 Å; nearest metal Zn at 3.08 Å", "moved_from_there_Å": 0.27, "s_electrons_gained_in_r²SCAN": 0.09, "initial-state_shift_in_r²SCAN_eV": 0.28, "of_which_the_change_from_the_perfect_film_eV": 0.4, "shift_with_the_hole_eV": {"r²SCAN": -0.15, "LAK": -0.17, "HSE06": -0.18}}, {"line": "Ga 2p of atom 32", "is": "a metal with a share of the trapped electrons", "neighbours": "O at 1.88, 1.88 and 1.93 Å; nearest metal Ga at 2.68 Å", "from_the_defect_Å": 1.57, "in_the_perfect_film": "O at 1.83, 1.83, 1.84 and 1.88 Å; nearest metal Ga at 2.88 Å", "moved_from_there_Å": 0.3, "s_electrons_gained_in_r²SCAN": 0.07, "initial-state_shift_in_r²SCAN_eV": 0.1, "of_which_the_change_from_the_perfect_film_eV": 0.36, "shift_with_the_hole_eV": {"r²SCAN": -0.35, "LAK": -0.41, "HSE06": -0.38}}], "other_atoms_within_4_Å": {"columns": "the atom (and its neighbours), its distance from the defect in Å, its initial-state shift in r²SCAN, and the change in that from the perfect film, in eV", "rows": ["Zn 47 (4 O) 2.41 0.54 0.62", "O 129 (InGaZn) 2.87 -0.14 0.01", "O 109 (Ga2Zn) 2.93 -0.06 -0.09", "O 94 (InGaZn) 3.05 -0.23 -0.04", "O 82 (In2Ga) 3.12 -0.21 -0.08", "O 151 (Ga2Zn) 3.13 -0.19 -0.14", "Zn 49 (4 O) 3.15 0.04 0.09", "O 156 (Zn4) 3.18 0.00 0.18", "O 112 (Ga3Zn, was Ga2Zn) 3.24 0.42 -0.07", "O 101 (InGaZn2, was InGaZn) 3.31 0.10 0.32", "Zn 64 (5 O) 3.55 -0.24 0.01", "O 139 (InZn2) 3.58 -0.10 0.02", "Zn 36 (4 O) 3.69 0.22 -0.02", "Ga 28 (4 O) 3.69 -0.09 -0.01", "Zn 67 (4 O) 3.79 -0.53 0.07", "In 3 (4 O) 3.81 -0.04 -0.11", "In 12 (6 O) 3.86 0.04 0.20", "O 141 (InGaZn) 3.87 -0.78 -0.02"]}, "initial-state_shifts_in_r²SCAN_of_the_cell's_89_O": {"mean_change_from_the_perfect_film_of_the_11_within_4_Å_eV": 0.06, "greatest_eV": {"here": 0.83, "at_the_same_sites_in_the_perfect_film": 0.83}, "number_over_+0.8_eV": {"here": 1, "at_the_same_sites_in_the_perfect_film": 1}}, "mean_seconds_for_one_hole_on_16_vCPUs,_with_the_last_two_starting_from_r²SCAN's_orbitals": {"the start in PBEsol": 257, "r²SCAN": 461, "LAK": 508, "HSE06": 2731}, "run_times": ["r²SCAN ground state, with core levels and field gradients, in VASP, 2 runs (161 to 162 atoms): 491 to 879 s each on 16 vCPUs (AMD EPYC, Intel Xeon).", "single points with a core hole in r²SCAN, then LAK, then HSE06, in VASP, 3 runs (161 atoms): 3,105 to 4,466 s each on 16 vCPUs (AMD EPYC).", "LAK ground state, with core levels and field gradients, in VASP (161 atoms): 1,016 s on 16 vCPUs (AMD EPYC).", "HSE06 ground state, with core levels and field gradients, in VASP (161 atoms): 3,293 s on 16 vCPUs (AMD EPYC)."]}